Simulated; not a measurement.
{"formula": "PbS", "space_group": "I4/mmm", "property": "band gap under pressure", "method": {"name": "r²SCAN+rVV10, from cells of slightly less and more volume with the shape and atoms relaxed, at 0 K", "program": "dft", "known_error": "In our tests of r²SCAN on nine mostly stiff crystals without moments, the gap's dE/d ln V was on average 1.0 eV from the measured one and its dE/dP 7 meV per GPa, though a soft crystal's error per GPa can be many times that."}, "notes": ["Its molecules, chains or layers are only weakly bound to one another, so the modulus, and any slope per GPa, is rough.", "The slopes leave out spin–orbit coupling, which can change them.", "The remaining notes are on the crystal's structure and ground state.", "With spin–orbit coupling a gap in r²SCAN+rVV10 is usually too narrow, so it needn't be nearer the real one than the gap without."], "caution": "Some of these results are doubtful; see the notes after them.", "structure": {"cell": {"a": 4.184, "c": 13.014}, "sites": [["Pb", "4e", 0, 0, 0.1404], ["S", "4e", 0, 0, 0.3455]], "relaxed_in": "r²SCAN+rVV10", "starting_structure": "a calculated one from the Alexandria database"}, "values": {"gap_slope_with_pressure_meV_per_GPa": -152, "gap_slope_with_log_volume_eV": 3.82, "least_direct_gap_slope_with_log_volume_eV": null, "hydrostatic_bulk_modulus_GPa": 25.1}, "measured": ["Measured on PbS (phase not stated): bulk modulus 62.1 GPa (293 K, cubic, from single-crystal elastic constants).", "Measured on PbS (Fm-3m): bulk modulus 52.9 GPa.", "Measured on PbS (Fm-3m): pressure slope of the gap -91 meV/GPa (295 K, direct gap, optical absorption edge).", "Measured on PbS (Fm-3m): pressure slope of the gap -91.5 meV/GPa (conduction minimum at L)."], "ground_state": {"method": "r²SCAN+rVV10", "program": "dft", "energy_above_hull_meV_per_atom": 78, "band_gap_eV": 0.79, "band_gap_with_spin_orbit_eV": 0.67, "magnetic_order": "none"}, "notes_on_the_results": {"notes": ["With 2% less and more volume (steps of 0.02 in ln V), and the shape and atoms relaxed, the pressure changes by +0.56 and −0.45 GPa, which is a bulk modulus of 25.1 GPa. Each 1% of volume changes a by 0.16% and c by 0.67%.", "The r²SCAN+rVV10 gap changes by −74 meV when squeezed and by +79 meV when stretched, so dE/d ln V is 3.82 eV and dE/dP is −152.2 meV per GPa.", "The least direct gap changes by −72 meV when squeezed and by −1 meV when stretched. Those make no single slope. The squeezed side alone gives a dE/d ln V of 3.62 eV and the stretched side −0.04, and neither counts as a result.", "In this method a strain lowers the structure's energy, so it is mechanically unstable, and these results are for it with its symmetry kept.", "The remaining notes are on the crystal's structure and ground state.", "The crystal lies 78 meV per atom above another structure of this formula, a measured one (COD 9013402) in space group Fm-3m.", "Spin–orbit coupling narrows the gap in r²SCAN+rVV10 little, if at all. In our tests on such compounds of Pb, Bi or Po, that gap was typically 20 to 30% narrower than HSE06's, which may itself be too wide."]}, "run_times": {"this_property": ["r²SCAN+rVV10 relaxation in a fixed cell, 5 runs (4 atoms, 400 k-points): from 7 s (1 step) to 13 s (4 steps) on 4 vCPUs (Intel Xeon), summing to 52 s.", "r²SCAN+rVV10 single point with band energies, 3 runs (4 atoms, 243 k-points, bands at 42 k-points): 6 s each on 4 vCPUs (Intel Xeon), summing to 18 s.", "Together these used 4.7 vCPU-minutes."]}}